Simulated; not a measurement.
{"formula": "Cu2InAlTe4", "space_group": "I-42m", "property": "Raman spectrum", "method": {"name": "harmonic modes at Γ, from force constants by displacements in r²SCAN+rVV10, and Born charges and Raman tensors by perturbation theory in r²SCAN, with Placzek's formula for a powder's areas at 532 nm and 300 K, off resonance", "program": "The DFT code, with our own scripts for the modes, their symmetries and their areas", "known_error": "In our tests on 40 insulators, half of 110 measured Raman lines were met within 1.4%, and nine in ten within 7%."}, "notes": ["Strongest means of largest area. Widths aren't calculated, and a narrow line may stand taller.", "Only a few kinds of bond are examined in naming a mode's motion, so it may also stretch others.", "The values leave out spin–orbit coupling.", "The remaining notes are on the crystal's structure and ground state.", "r²SCAN+rVV10 puts Cu's and Ag's filled d levels too high, so such a compound's gap is typically 0.6 to 1.1 eV too narrow, and can close.", "With spin–orbit coupling a gap in r²SCAN+rVV10 is usually too narrow, so it needn't be nearer the real one than the gap without."], "caution": "Some of these results are doubtful; see the notes after them.", "values": {"lines_allowed_by_symmetry": 14, "strongest_line_cm-1": null, "strongest_line_percent_of_area": null, "strongest_line_efficiency_1e-9_per_cm_per_sr": null, "total_efficiency_1e-9_per_cm_per_sr": null, "lines": [{"frequency_cm-1": 50, "symmetry": "E", "area_percent_of_strongest": null, "kinetic_energy_and_motion": "Te 52%, In 25%, Cu 21%"}, {"frequency_cm-1": 64, "symmetry": "B1", "area_percent_of_strongest": null, "kinetic_energy_and_motion": "Cu 59%, Te 41%"}, {"frequency_cm-1": 72, "symmetry": "B2", "area_percent_of_strongest": null, "kinetic_energy_and_motion": "Te 54%, In 37%"}, {"frequency_cm-1": 80, "symmetry": "E", "area_percent_of_strongest": null, "kinetic_energy_and_motion": "Te 64%, Cu 25%"}, {"frequency_cm-1": 134, "symmetry": "A1", "area_percent_of_strongest": null, "kinetic_energy_and_motion": "Te 100%"}, {"frequency_cm-1": 142, "symmetry": "B2", "area_percent_of_strongest": null, "kinetic_energy_and_motion": "Cu 82%, Te 16%; stretches Cu–Te"}, {"frequency_cm-1": 147, "symmetry": "A1", "area_percent_of_strongest": null, "kinetic_energy_and_motion": "Te 100%"}, {"frequency_cm-1": 149, "symmetry": "E", "area_percent_of_strongest": null, "kinetic_energy_and_motion": "Cu 64%, In 20%, Te 15%; stretches Cu–Te"}, {"frequency_cm-1": 169, "symmetry": "E", "area_percent_of_strongest": null, "kinetic_energy_and_motion": "Te 50%, In 34%, Cu 16%"}, {"frequency_cm-1": 170, "symmetry": "B1", "area_percent_of_strongest": null, "kinetic_energy_and_motion": "Te 59%, Cu 41%; stretches Cu–Te"}, {"frequency_cm-1": 172, "symmetry": "E", "area_percent_of_strongest": null, "kinetic_energy_and_motion": "Cu 57%, Te 41%; stretches Cu–Te"}, {"frequency_cm-1": 180, "symmetry": "B2", "area_percent_of_strongest": null, "kinetic_energy_and_motion": "Te 54%, In 46%"}, {"frequency_cm-1": 289, "symmetry": "E", "area_percent_of_strongest": null, "kinetic_energy_and_motion": "Al 87%; stretches Al–Te"}, {"frequency_cm-1": 332, "symmetry": "B2", "area_percent_of_strongest": null, "kinetic_energy_and_motion": "Al 88%; stretches Al–Te"}], "optical_modes_by_where_symmetry_allows_them": {"Raman": "2A1 + 2B1", "Raman and infrared": "4B2 + 6E", "neither Raman nor infrared": "A2"}, "mean_electronic_permittivity": 9.93}, "structure": {"cell": {"a": 6.1, "c": 12.197}, "sites": [["Cu", "4d", 0, 0.5, 0.25], ["In", "2a", 0, 0, 0], ["Al", "2b", 0, 0, 0.5], ["Te", "8i", 0.2372, 0.2372, 0.3638]], "relaxed_in": "r²SCAN+rVV10", "starting_structure": "a calculated one from the Alexandria database"}, "ground_state": {"method": "r²SCAN+rVV10", "program": "dft", "energy_above_hull_meV_per_atom": 3, "magnetic_order": "none"}, "notes_on_the_results": {"notes": ["In r²SCAN+rVV10 the least direct gap is only 0.66 eV, under our limit of 0.7 eV, below which a response of third order depends strongly on the gap, and may not be converged. So the lines' areas are unsettled, and nothing that rests on them counts as a value.", "By the unsettled areas, the line of largest area, at 147 cm⁻¹ and of symmetry A1, has an efficiency of 9195 × 10⁻⁹ per cm and steradian, and 30% of the area of all the transverse lines. Together, they have 31046 × 10⁻⁹ per cm and steradian.", "The line at 134 cm⁻¹ is 96% as strong as the strongest, so a small error could make them change places.", "In the vibration at 147 cm⁻¹, with the largest move of an atom taken as 0.1 Å, the first-order changes of length include +0.05 Å for Cu–Te (2.57 Å long), −0.08 Å for Al–Te (2.64 Å long) and −0.03 Å for In–Te (2.81 Å long).", "With a least direct gap of only 0.66 eV in r²SCAN+rVV10, the Raman strengths are rough, and in our test a gap of 1.2 eV gave ZnO the wrong strongest line. They grow fast as a gap narrows, so any error in the gap shows in them, and a laser of 2.33 eV that is near the real gap, or above it, gives other strengths, by resonance.", "Polar modes are given at their transverse frequencies, with only the Raman area that is scattered within about 15 cm⁻¹ of those. Their longitudinal and oblique waves scatter at other frequencies, up to 339 cm⁻¹, and are left out of the lines, the total and the shares.", "A separate calculation of its harmonic spectrum, by frozen waves, found no imaginary mode at its own wavevectors."]}, "run_times": {"this_property": ["r²SCAN+rVV10 finite-difference Γ-point phonons with their ground state (8 atoms, 200 k-points): 1.9 min on 16 vCPUs (AMD EPYC).", "r²SCAN DFPT permittivity and Born charges with their ground state (8 atoms, 200 k-points, further k-points of its own for the field's response): 61 s on 16 vCPUs (AMD EPYC).", "r²SCAN DFPT Raman tensors and χ⁽²⁾ with their ground state (8 atoms, 4×4×4 k-mesh, 7×7×7 k-mesh for the density and further k-points of its own for the field's response): 11 min on 16 vCPUs (AMD EPYC).", "Together these used 3.6 vCPU-hours."]}}